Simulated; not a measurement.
{"title": "Diffusion of Ti through Cu, by vacancies", "series": ["Guests in Cu, on the host's site", "Ti in elemental metals, on the host's site"], "method": "Plane-wave PAW DFT in our DFT code, in a neutral periodic cell of the ideal crystal, of fixed size, at 0 K, with no zero-point energy or spin–orbit coupling. The learned potential PET-MAD-S 1.6 proposed starting structures, and gives none of the values. r²SCAN relaxed them with quicker settings: a 2×2×2 k-mesh, a smearing of 0.2 eV, coarser grids, larger cores for a host's late metals, and plane waves that fade out around 390 eV. r²SCAN's energies are single points at those structures, on a 6×6×6 mesh (interpolated from a coarser one) with that cutoff at 450 eV and a search for lower electronic and magnetic states, and are extrapolated from a smearing of 0.1 eV to none. PBEsol, RPBE and optB86b-vdW gave single points on the coarse mesh, with spin only where r²SCAN has moments and with those structures stretched to each one's own lattice, and take r²SCAN's correction for the mesh.", "search": "The potential found 4 forms and tried 19 paths between them. r²SCAN then made 5 relaxations, screened the saddles that could matter by single points, and made 3 climbing-image elastic bands, from bent starts. No saddle's vibrations were calculated. The search allows one vacancy, within 4.6 Å of the guest, and at most one host atom on a wrong site, so it leaves out clusters of vacancies. This is diffusion through the perfect lattice, while in a real film grain boundaries are often much faster.", "definitions": "The migration barrier is the highest saddle of the lowest path found on which the guest can travel without end, over the defect's lowest form. The pair has to travel as a whole, so the vacancy must also get round the guest, or leave it and come back. A binding energy is positive where the two attract. The activation energies are the highest saddle over the lone guest on its site, with and without the cost of making the vacancy, and hold at low temperature while few guests are paired. But where a vacancy costs less than the binding energy, most guests on these sites are paired in equilibrium, so the one with equilibrium vacancies counts from the pair, and equals the migration barrier. Clusters aren't allowed for. A guest that prefers another sort of site has to pay that difference too. A removed host atom joins the host. A relaxation volume is by how much the defect would swell a free crystal, and directions are on the conventional cell's three axes.", "known_errors": "Against measurements, the main method's activation energies were 7% off on average (0.23 eV, and at worst 32% too low, for Pt in Pt) for self-diffusion in 9 metals, and 6% off on average (0.22 eV, and at worst 17% too high, for Al in Zr) for 14 solutes in Ni, W, Ti and Zr. Differences between guests in one host were off by 0.28 eV, which is 74% of their mean size, and 10 of the 11 over 0.3 eV had the right sign. That misses our mark for the differences. The barrier wasn't checked apart from the other terms. In tests, a final mesh 1.6 times as dense moved 9 barriers by 0.01 eV on average (0.4% of their size, and 0.03 eV at most), and 21 vacancies' formation energies by 0.03 eV on average (1.4% of their size, and 0.13 eV at most). Cells of twice the size moved 14 barriers by 0.09 eV on average (3.0% of their size, and 0.39 eV at most), and 12 vacancies' formation energies by 0.07 eV on average (2.3% of their size, and 0.29 eV at most). VASP in our DFT code's place moved 7 barriers by 0.01 eV on average (0.3% of their size, and 0.02 eV at most), and 4 vacancies' formation energies by 0.01 eV on average (0.3% of their size, and 0.02 eV at most). The search can miss a lower path or form. Of 53 routes that a test searched again, twice as hard and with other potentials, 4 ended with a saddle or a resting form over 0.1 eV lower, and 2 with one that much higher, by up to 23% of the barrier. Binding energies are less sure in proportion. The denser mesh moved 7 of them by 0.03 eV on average (9% of their size, and 0.06 eV at most), and the larger cells moved 10 by 0.04 eV (10%, and 0.14 eV at most).", "host": {"name": "Cu", "structure": "face-centred cubic", "space_group": "Fm-3m (225)", "r²SCAN lattice constants, Å": [3.576, 3.576, 3.576], "r²SCAN bulk modulus, GPa": 162, "supercell": "108 sites, at least 10.73 Å from their images"}, "values": {"migration barrier, eV": {"r²SCAN": 0.74, "PBEsol": 0.74, "RPBE": 0.64, "optB86b-vdW": 0.68}, "vacancy's formation energy, eV": {"r²SCAN": 1.16, "PBEsol": 1.25, "RPBE": 0.96, "optB86b-vdW": 1.14}, "activation energy with equilibrium vacancies, eV": {"r²SCAN": 1.85, "PBEsol": 1.94, "RPBE": 1.55, "optB86b-vdW": 1.77}, "binding energy of the lowest pair, eV": {"r²SCAN": 0.05, "PBEsol": 0.06, "RPBE": 0.05, "optB86b-vdW": 0.05}, "activation energy at a fixed concentration of vacancies, eV": {"r²SCAN": 0.69, "PBEsol": 0.68, "RPBE": 0.59, "optB86b-vdW": 0.63}, "r²SCAN binding energy of a pair 4.38 Å apart, eV": 0.05, "the path's highest hop that moves the guest": {"in which": "the guest moves 2.16 Å", "its top over the lowest pair, eV": {"r²SCAN": 0.57, "PBEsol": 0.56, "RPBE": 0.56, "optB86b-vdW": 0.56}}, "directions": "That barrier is for travel in all three dimensions.", "agreement": "r²SCAN, PBEsol, RPBE and optB86b-vdW put the migration barrier from 0.64 to 0.74 eV, a spread of 14% of r²SCAN's value."}, "rates": {"about": "Each is log₁₀ of a rate in s⁻¹, as ν exp(−E/kT) with that functional's energy. ν is 3.1 THz, the frequency in a sine-shaped well of the limiting hop's r²SCAN height, length and mass. That leaves out the entropy and the number of equivalent hops, which can add two or more decades, and an error of 0.1 eV is 0.75 decades at 400 °C.", "one pair's passages over the highest saddle": {"100 °C": {"r²SCAN": 2.5, "PBEsol": 2.5, "RPBE": 3.9, "optB86b-vdW": 3.3}, "400 °C": {"r²SCAN": 7.0, "PBEsol": 6.9, "RPBE": 7.7, "optB86b-vdW": 7.4}, "800 °C": {"r²SCAN": 9.0, "PBEsol": 9.0, "RPBE": 9.5, "optB86b-vdW": 9.3}}, "one guest atom's, with equilibrium vacancies": {"100 °C": {"r²SCAN": -12.5, "PBEsol": -13.6, "RPBE": -8.5, "optB86b-vdW": -11.5}, "400 °C": {"r²SCAN": -1.3, "PBEsol": -2.0, "RPBE": 0.9, "optB86b-vdW": -0.8}, "800 °C": {"r²SCAN": 3.8, "PBEsol": 3.4, "RPBE": 5.2, "optB86b-vdW": 4.2}}}, "the lowest form, in r²SCAN": {"form": "The guest is on a site of Cu, 0.02 Å from its centre. Empty site: Cu (4.4 Å from the guest).", "guest's nearest atoms' distances, Å": {"Cu": [2.56, 2.57, 2.57, 2.57, 2.57, 2.57, 2.57, 2.57, 2.57, 2.58, 2.58, 2.58]}, "guest's Bader charge, e": 1.41, "guest's Bader volume, Å³": 9.5, "guest's moment, μB": 0.0, "relaxation volume, Å³": 1.3, "atoms around the guest (x y z from it, Å)": "Cu 1.81 1.81 0.01; Cu 1.81 -0.01 -1.82; Cu -0.01 1.81 -1.83; Cu -1.82 -0.01 1.81; Cu 0.00 -1.82 1.81; Cu -1.83 1.80 -0.01; Cu 1.80 -1.83 -0.01; Cu 0.01 1.81 1.83; Cu 1.81 0.01 1.83; Cu -1.82 -1.82 -0.01; Cu -1.82 -0.01 -1.83; Cu -0.01 -1.82 -1.83"}, "the highest saddle, in r²SCAN": {"on a hop in which": "an atom of Cu moves 2.45 Å", "that atom's nearest atoms' distances, Å": {"Cu": [2.33, 2.33, 2.34, 2.35, 2.67, 2.75, 2.75, 2.82]}, "guest's nearest atoms' distances, Å": {"Cu": [2.51, 2.51, 2.52, 2.53, 2.57, 2.58, 2.63, 2.64, 2.65, 2.66, 2.7, 3.16]}, "guest's Bader charge, e": 1.42, "guest's Bader volume, Å³": 10.0, "guest's moment, μB": 0.0, "relaxation volume, Å³": 2.6, "atoms around the guest (x y z from it, Å)": "Cu 1.71 1.83 -0.09; Cu -0.14 -1.87 1.67; Cu -0.30 1.89 1.64; Cu 1.70 -1.87 -0.15; Cu -1.98 -0.03 1.64; Cu 1.69 -0.01 -1.94; Cu -0.10 1.78 -1.94; Cu -1.91 -1.82 -0.16; Cu -1.95 1.79 -0.19; Cu -0.10 -1.81 -1.95; Cu -1.88 -0.02 -1.94; Cu 1.66 0.96 2.52; Cu 3.41 -0.01 -0.12; Cu -0.26 -0.06 3.40"}, "path": {"about": "Energies here are r²SCAN's with the quicker settings, over form A, which is the lowest with the final ones. These hops can be repeated without end, and each round advances the guest by 1.26 Å along [1 -1 0] on average.", "forms": {"A": {"energy, eV": 0.0, "form": "The guest is on a site of Cu, 0.02 Å from its centre. Empty site: Cu (4.4 Å from the guest)."}, "B": {"energy, eV": 0.02, "form": "The guest is on a site of Cu, 0.18 Å from its centre. Empty site: Cu (2.3 Å from the guest)."}}, "hops": [{"from": "A", "to": "B", "in which": "an atom of Cu moves 2.45 Å", "top, eV": 0.75}, {"from": "B", "to": "B", "in which": "the guest moves 2.16 Å", "top, eV": 0.57}, {"from": "B", "to": "A", "in which": "an atom of Cu moves 2.45 Å", "top, eV": 0.75}]}, "run_times": ["r²SCAN relaxation of the perfect supercell, in our DFT code (108 atoms): 44 s on 16 vCPUs (AMD EPYC).", "r²SCAN single points at the full cutoff, on the fine mesh with a search for lower electronic states, and on the coarse mesh, in our DFT code, 7 runs (107 to 108 atoms): 1,028 to 1,876 s each on 16 vCPUs (AMD EPYC, Intel Xeon).", "single points in PBEsol, RPBE, optB86b-vdW, in our DFT code, 4 runs (107 to 108 atoms): 155 to 2,659 s each on 8 vCPUs (AMD EPYC).", "relaxations of a reference crystal or molecule in each functional, in our DFT code, 4 runs (1 to 2 atoms): 7 to 13 s each on 8 vCPUs (AMD EPYC).", "a search for forms and paths with the learned potential PET-MAD-S 1.6, which only proposes structures (107 atoms): 242 s on 8 vCPUs (AMD EPYC).", "a stretch of the search for the lowest path, which is many r²SCAN relaxations and elastic bands, in our DFT code (107 atoms): 1,013 s on 16 vCPUs (AMD EPYC).", "r²SCAN single points at the full cutoff, on the fine mesh with a search for lower electronic states, and on the coarse mesh, in our DFT code (107 atoms): 1,351 s on 32 vCPUs (AMD EPYC).", "a search for single sites' forms with the learned potential PET-MAD-S 1.6, which only proposes structures, 2 runs (107 to 108 atoms): 88 to 131 s each on 4 vCPUs (AMD EPYC).", "r²SCAN relaxations of one site, in our DFT code, 2 runs (107 to 108 atoms): 48 to 231 s each on 8 vCPUs (AMD EPYC)."]}